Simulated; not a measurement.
{"formula": "YPbH", "space_group": "P-6m2", "property": "plasma frequency and Fermi velocity", "method": {"name": "r²SCAN", "program": "The DFT code and BoltzTraP2 26.3.1", "known_error": "In our tests on 28 metals, its plasma frequencies missed the measured ones by 13% in the median and were mostly too high, most of all in the magnets Fe and FeSn, at 1.7 and 2.6 times the measured."}, "notes": ["BoltzTraP2 interpolated the bands from 259 irreducible k-points. The sums over the Fermi surface are at 300 K, without spin–orbit coupling. The plasma frequency is Drude's, unscreened. All electrons are taken to have one mean free path λ, which isn't calculated. Correlations that make electrons heavier are left out."], "values": {"plasma_frequency_eV": 5.13, "rms_fermi_velocity_1e5_m_per_s": 9.6, "resistivity_times_mean_free_path_1e-16_ohm_m2": 18.1, "lowest_plasma_frequency_eV": 2.49, "highest_plasma_frequency_eV": 6.04, "resistivity_times_mean_free_path_along_best_axis_1e-16_ohm_m2": 13.1, "resistivity_times_mean_free_path_along_worst_axis_1e-16_ohm_m2": 75.9}, "structure": {"cell": {"a": 3.683, "c": 5.152}, "sites": [["Y", "1a", 0, 0, 0], ["Pb", "1d", "1/3", "2/3", 0.5], ["H", "1e", "2/3", "1/3", 0]], "relaxed_in": "r²SCAN", "starting_structure": "a calculated one from the Alexandria database"}, "ground_state": {"method": "r²SCAN", "program": "dft", "energy_above_hull_meV_per_atom": 0, "magnetic_order": "none"}, "notes_on_the_results": {"notes": ["The plasma frequency is 6.04 eV in the ab plane and 2.49 along c, with a root mean square of 5.13. On their own k-mesh, these sums have 0.22 states per eV and atom at the Fermi level.", "The resistivity times λ is 13.1 × 10⁻¹⁶ Ω m² in the ab plane and 75.9 along c, with a harmonic mean of 18.1."]}, "run_times": {"this_property": ["r²SCAN single point with band energies, 3 runs (3 atoms, 968 k-points): from 4 s (bands at 105 k-points) to 6 s (bands at 320 k-points) on 4 vCPUs (AMD EPYC), summing to 14 s.", "BoltzTraP2, band interpolation and Boltzmann transport, 2 runs (3 atoms, 2 bands): 5 s (105 irreducible k-points) and 5 s (259 irreducible k-points) on 4 vCPUs (AMD EPYC).", "Together these used 96 vCPU-seconds."]}}